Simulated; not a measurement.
{"formula": "ErMoO4Cl", "space_group": "C2/m", "property": "point defect", "of": {"defect": "Cl vacancy"}, "method": {"name": "HSE06 supercell at one k-point, with the atoms held where r²SCAN left them after a search in PBEsol, and corrected for its size", "program": "VASP 6.6.1, with our DFT code for the band gap and the permittivities, and pydefect 0.10.1 for the correction", "known_error": "Seven anion vacancies' levels were 0.5 eV from measured ones on average."}, "notes": ["Charges from +1 to −1 were calculated, in a supercell of 56 atoms whose images lie 9.9 Å apart. There, at one mean-value k-point, away from Γ, VASP relaxed five defect structures with PBEsol, and then, with r²SCAN, the best at each charge that the defect held. A relaxation stops, often at its first step in the second functional, once it is predicted to gain under 4 meV more in the first or 8 meV in the second, and that gain is counted. One that runs out of steps may have up to 50 meV left. The size correction (after Kumagai and Oba) uses a static permittivity of 8.2 to 10.2 by axis.", "In such a compound of Mo, HSE06's gap may be too wide as well as too narrow, and the levels' depths err with it.", "The remaining notes are on the crystal's structure and ground state.", "Er is calculated as trivalent, with its 4f electrons held in the core, so their moment and levels are left out. Its PAW file is pslibrary's, regenerated with an added f projector that was set by agreement with VASP.", "The gap in r²SCAN is usually too narrow, but the 4f levels that are left out, above all Pr's and Tb's, can really lie inside a wide gap, and make the real one narrower still."], "values": {"host_band_gap_eV": 3.76, "stable_charges": [1, 0], "further_charges_may_be_stable": true, "transition_levels": [{"charges": "+1/0", "above_valence_band_eV": 3.1, "below_conduction_band_eV": 0.66}]}, "structure": {"cell": {"a": 10.157, "b": 7.162, "c": 6.785, "beta": 107.41}, "sites": [["Er", "4i", 0.2229, 0, 0.1105], ["Mo", "4i", 0.3626, 0, 0.7314], ["O", "4i", 0.2954, 0, 0.4636], ["O", "4i", 0.4569, 0, 0.1989], ["O", "8j", 0.2006, 0.309, 0.1534], ["Cl", "4i", 0.0093, 0, 0.7645]], "relaxed_in": "r²SCAN", "starting_structure": "a calculated one from the Materials Project"}, "ground_state": {"method": "r²SCAN", "program": "our DFT code", "energy_above_hull_meV_per_atom": 0, "magnetic_order_without_4f_moments": "none"}, "notes_on_the_results": {"notes": ["VASP then ran HSE06 on two of the defect's structures and on the perfect cell, with the atoms held. Those are the states that were stable in r²SCAN or might become so, and the hybrid hasn't tested any other charge. The valence-band top is the perfect cell's highest level, moved by r²SCAN's step from its k-point to the true top, and the gap of 3.8 eV is HSE06's by our DFT code. The 4f electrons of Er are held in the core, so any band edge, level or trapping that they would bring is left out.", "As the Fermi level rises through the gap, the defect's charge goes from +1 to 0. (+1/0) lies 3.10 eV above the valence-band top and 0.66 eV below the conduction-band bottom. No negative state was found to be stable in the gap (but no starting structure put a second electron into the first one's distortion).", "Counting from the valence-band top, the study from r²SCAN's energies, in the same gap, has (+1/0) at 2.45 eV. That study's energy at a charge of 0 isn't plain r²SCAN's, whose self-interaction tends to spread a carrier. The trapped electron's energy is taken from its orbital, as calculated in the same structure without that carrier.", "At a charge of +1, its 2 nearest Er (at first 2.68 to 2.74 Å away) move about 0.2 Å outwards, its 5 nearest O (at first 3.02 to 3.23 Å away) move about 0.1 Å inwards, and its nearest Cl (at first 3.26 Å away) moves about 0.6 Å inwards. At a charge of 0, with one unpaired electron and 84% of the atoms' spin on one Mo, its 2 nearest Er (at first 2.68 to 2.74 Å away) move about 0.15 Å outwards, its 5 nearest O (at first 3.02 to 3.23 Å away) move about 0.15 Å inwards, and its nearest Cl (at first 3.26 Å away) moves about 0.6 Å inwards.", "With self-interaction taken out, the study in r²SCAN traps an electron 1.30 eV from the conduction-band bottom, at a charge of 0. Methods can differ by half an eV or more on such a carrier, even on one structure."]}, "run_times": {"this_property": ["Our DFT code, r²SCAN single point (14 atoms, 48 k-points): 9 s on 4 vCPUs (AMD EPYC).", "Our DFT code, HSE06 single point with band energies (14 atoms, 48 k-points, bands at 5 k-points): 2.3 min on 16 vCPUs (AMD EPYC).", "Our DFT code, r²SCAN single point with band energies (14 atoms, 84 k-points, bands at 4 k-points): 12 s on 4 vCPUs (AMD EPYC).", "Our DFT code, r²SCAN DFPT Γ-point phonons, permittivity and Born charges with their ground state (14 atoms, 48 k-points): 4.8 min on 16 vCPUs (AMD EPYC).", "pydefect, finite-size charge corrections, 12 runs: 2 to 3 s each on 4 vCPUs, summing to 28 s.", "Its runs, timed or not, include those on the perfect crystal, and the semilocal search for the defect's structures."]}}